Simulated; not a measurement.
{"series": "Responses to fields and strains: GaN with n Zn on cation sites and n Hf on cation sites, in a cell of 48 formula units, stress-free", "what_changes": "the number n", "about": "These values are gathered from the members' own records, and the series may have further members that aren't given here. A pair of members is compared in the methods that have both. The methods disagree on it if two put it in opposite orders, each by more than any stated margin, and it's otherwise too close to tell if one is within that margin. Signs are counted likewise. A percentage is null where the mean size is within the margin. Agreement between methods doesn't show that they're right.", "quantities": [{"quantity": "the wurtzite phase's static permittivity along c", "methods_and_checks": ["DFT, for one domain at 0 K, from structures that the learned potential PET-MAD proposed. Each functional has its own relaxations. Against measurements, the static permittivity of stress-free cells in r²SCAN+rVV10 had errors of +0 to +1% (2 values) in GaN."], "members": [{"member": "n = 0 (Ga48N48)", "r²SCAN+rVV10": 10.54, "r²SCAN": 10.63, "PBEsol": 11.19, "LDA": 10.7, "HSE06": 10.28}, {"member": "n = 2 (Ga44Zn2Hf2N48)", "r²SCAN+rVV10": 11.01, "r²SCAN": 11.11, "PBEsol": 11.69, "LDA": 11.21, "HSE06": 10.77}, {"member": "n = 4 (Ga40Zn4Hf4N48)", "r²SCAN+rVV10": 12.41, "r²SCAN": 12.5, "PBEsol": 13.17, "LDA": 12.65, "HSE06": 12.37}, {"member": "n = 6 (Ga36Zn6Hf6N48)", "r²SCAN+rVV10": 13.1, "r²SCAN": 13.17, "PBEsol": 13.99, "LDA": 13.48, "HSE06": 13.07}, {"member": "n = 8 (Ga32Zn8Hf8N48)", "r²SCAN+rVV10": 13.39, "r²SCAN": 13.39, "PBEsol": 14.26, "LDA": 13.89, "HSE06": 13.27}, {"member": "n = 12 (Ga24Zn12Hf12N48)", "r²SCAN+rVV10": 15.89, "r²SCAN": 15.47, "PBEsol": 16.95, "LDA": 16.89, "HSE06": 16.08}], "agreement": {"margin": 0.05, "all methods": {"on_each_member's_sign": {"agree": 6, "disagree": 0}, "on_each_pair's_order": {"agree": 15, "disagree": 0}}, "r²SCAN against r²SCAN+rVV10": {"on_each_member's_sign": {"agree": 6, "disagree": 0}, "on_each_pair's_order": {"agree": 15, "disagree": 0}, "mean_difference": -0.0117, "mean_absolute_difference_as_percent_of_the_mean_size": 1.0, "mean_absolute_difference_in_changes_between_members_as_percent_of_their_mean_size": 8.4}, "PBEsol against r²SCAN+rVV10": {"on_each_member's_sign": {"agree": 6, "disagree": 0}, "on_each_pair's_order": {"agree": 15, "disagree": 0}, "mean_difference": 0.818, "mean_absolute_difference_as_percent_of_the_mean_size": 6.4, "mean_absolute_difference_in_changes_between_members_as_percent_of_their_mean_size": 8.1}, "LDA against r²SCAN+rVV10": {"on_each_member's_sign": {"agree": 6, "disagree": 0}, "on_each_pair's_order": {"agree": 15, "disagree": 0}, "mean_difference": 0.413, "mean_absolute_difference_as_percent_of_the_mean_size": 3.2, "mean_absolute_difference_in_changes_between_members_as_percent_of_their_mean_size": 15.2}, "HSE06 against r²SCAN+rVV10": {"on_each_member's_sign": {"agree": 6, "disagree": 0}, "on_each_pair's_order": {"agree": 15, "disagree": 0}, "mean_difference": -0.0833, "mean_absolute_difference_as_percent_of_the_mean_size": 1.2, "mean_absolute_difference_in_changes_between_members_as_percent_of_their_mean_size": 8.6}}}, {"quantity": "the wurtzite phase's e33, in C/m²", "methods_and_checks": ["DFT, for one domain at 0 K, from structures that the learned potential PET-MAD proposed. Each functional has its own relaxations. This quantity wasn't checked against measurements in GaN."], "members": [{"member": "n = 0 (Ga48N48)", "r²SCAN+rVV10": 0.79, "r²SCAN": 0.73, "PBEsol": 0.75, "LDA": 0.81, "HSE06": 0.77}, {"member": "n = 2 (Ga44Zn2Hf2N48)", "r²SCAN+rVV10": 0.89, "r²SCAN": 0.82, "PBEsol": 0.84, "LDA": 0.91, "HSE06": 0.87}, {"member": "n = 4 (Ga40Zn4Hf4N48)", "r²SCAN+rVV10": 1.19, "r²SCAN": 1.11, "PBEsol": 1.15, "LDA": 1.22, "HSE06": 1.19}, {"member": "n = 6 (Ga36Zn6Hf6N48)", "r²SCAN+rVV10": 1.47, "r²SCAN": 1.35, "PBEsol": 1.44, "LDA": 1.56, "HSE06": 1.42}, {"member": "n = 8 (Ga32Zn8Hf8N48)", "r²SCAN+rVV10": 1.61, "r²SCAN": 1.47, "PBEsol": 1.58, "LDA": 1.73, "HSE06": 1.54}, {"member": "n = 12 (Ga24Zn12Hf12N48)", "r²SCAN+rVV10": 2.51, "r²SCAN": 2.29, "PBEsol": 2.54, "LDA": 2.75, "HSE06": 2.48}], "agreement": {"margin": 0.015, "all methods": {"on_each_member's_sign": {"agree": 6, "disagree": 0}, "on_each_pair's_order": {"agree": 15, "disagree": 0}}, "r²SCAN against r²SCAN+rVV10": {"on_each_member's_sign": {"agree": 6, "disagree": 0}, "on_each_pair's_order": {"agree": 15, "disagree": 0}, "mean_difference": -0.115, "mean_absolute_difference_as_percent_of_the_mean_size": 8.2, "mean_absolute_difference_in_changes_between_members_as_percent_of_their_mean_size": 9.5}, "PBEsol against r²SCAN+rVV10": {"on_each_member's_sign": {"agree": 6, "disagree": 0}, "on_each_pair's_order": {"agree": 15, "disagree": 0}, "mean_difference": -0.0267, "mean_absolute_difference_as_percent_of_the_mean_size": 2.6, "mean_absolute_difference_in_changes_between_members_as_percent_of_their_mean_size": 4.0}, "LDA against r²SCAN+rVV10": {"on_each_member's_sign": {"agree": 6, "disagree": 0}, "on_each_pair's_order": {"agree": 15, "disagree": 0}, "mean_difference": 0.0867, "mean_absolute_difference_as_percent_of_the_mean_size": 6.1, "mean_absolute_difference_in_changes_between_members_as_percent_of_their_mean_size": 13.2}, "HSE06 against r²SCAN+rVV10": {"on_each_member's_sign": {"agree": 6, "disagree": 0}, "on_each_pair's_order": {"agree": 15, "disagree": 0}, "mean_difference": -0.0317, "mean_absolute_difference_as_percent_of_the_mean_size": 2.2, "mean_absolute_difference_in_changes_between_members_as_percent_of_their_mean_size": 4.1}}}, {"quantity": "the wurtzite phase's d33 with its plane clamped, in pm/V", "methods_and_checks": ["DFT, for one domain at 0 K, from structures that the learned potential PET-MAD proposed. Each functional has its own relaxations. This quantity wasn't checked against measurements in GaN."], "members": [{"member": "n = 0 (Ga48N48)", "r²SCAN+rVV10": 1.96, "r²SCAN": 1.82, "PBEsol": 1.96, "LDA": 1.98, "HSE06": 1.92}, {"member": "n = 2 (Ga44Zn2Hf2N48)", "r²SCAN+rVV10": 2.38, "r²SCAN": 2.23, "PBEsol": 2.39, "LDA": 2.4, "HSE06": 2.36}, {"member": "n = 4 (Ga40Zn4Hf4N48)", "r²SCAN+rVV10": 3.55, "r²SCAN": 3.34, "PBEsol": 3.63, "LDA": 3.6, "HSE06": 3.57}, {"member": "n = 6 (Ga36Zn6Hf6N48)", "r²SCAN+rVV10": 5.04, "r²SCAN": 4.64, "PBEsol": 5.19, "LDA": 5.3, "HSE06": 4.93}, {"member": "n = 8 (Ga32Zn8Hf8N48)", "r²SCAN+rVV10": 5.88, "r²SCAN": 5.35, "PBEsol": 6.09, "LDA": 6.33, "HSE06": 5.69}, {"member": "n = 12 (Ga24Zn12Hf12N48)", "r²SCAN+rVV10": 12.22, "r²SCAN": 11.0, "PBEsol": 13.25, "LDA": 13.66, "HSE06": 12.35}], "agreement": {"margin": 0.05, "all methods": {"on_each_member's_sign": {"agree": 6, "disagree": 0}, "on_each_pair's_order": {"agree": 15, "disagree": 0}}, "r²SCAN against r²SCAN+rVV10": {"on_each_member's_sign": {"agree": 6, "disagree": 0}, "on_each_pair's_order": {"agree": 15, "disagree": 0}, "mean_difference": -0.442, "mean_absolute_difference_as_percent_of_the_mean_size": 8.5, "mean_absolute_difference_in_changes_between_members_as_percent_of_their_mean_size": 10.6}, "PBEsol against r²SCAN+rVV10": {"on_each_member's_sign": {"agree": 6, "disagree": 0}, "on_each_pair's_order": {"agree": 15, "disagree": 0}, "mean_difference": 0.247, "mean_absolute_difference_as_percent_of_the_mean_size": 4.8, "mean_absolute_difference_in_changes_between_members_as_percent_of_their_mean_size": 9.2}, "LDA against r²SCAN+rVV10": {"on_each_member's_sign": {"agree": 6, "disagree": 0}, "on_each_pair's_order": {"agree": 15, "disagree": 0}, "mean_difference": 0.373, "mean_absolute_difference_as_percent_of_the_mean_size": 7.2, "mean_absolute_difference_in_changes_between_members_as_percent_of_their_mean_size": 13.6}, "HSE06 against r²SCAN+rVV10": {"on_each_member's_sign": {"agree": 6, "disagree": 0}, "on_each_pair's_order": {"agree": 15, "disagree": 0}, "mean_difference": -0.035, "mean_absolute_difference_as_percent_of_the_mean_size": 1.6, "mean_absolute_difference_in_changes_between_members_as_percent_of_their_mean_size": 3.2}}}, {"quantity": "the wurtzite phase's thickness coupling kt², in %", "methods_and_checks": ["DFT, for one domain at 0 K, from structures that the learned potential PET-MAD proposed. Each functional has its own relaxations. This quantity wasn't checked against measurements in GaN."], "members": [{"member": "n = 0 (Ga48N48)", "r²SCAN+rVV10": 1.6, "r²SCAN": 1.4, "PBEsol": 1.5, "LDA": 1.7, "HSE06": 1.6}, {"member": "n = 2 (Ga44Zn2Hf2N48)", "r²SCAN+rVV10": 2.1, "r²SCAN": 1.8, "PBEsol": 1.9, "LDA": 2.1, "HSE06": 2.1}, {"member": "n = 4 (Ga40Zn4Hf4N48)", "r²SCAN+rVV10": 3.7, "r²SCAN": 3.2, "PBEsol": 3.5, "LDA": 3.8, "HSE06": 3.7}, {"member": "n = 6 (Ga36Zn6Hf6N48)", "r²SCAN+rVV10": 6.0, "r²SCAN": 5.1, "PBEsol": 5.7, "LDA": 6.5, "HSE06": 5.7}, {"member": "n = 8 (Ga32Zn8Hf8N48)", "r²SCAN+rVV10": 7.4, "r²SCAN": 6.2, "PBEsol": 7.1, "LDA": 8.2, "HSE06": 6.9}, {"member": "n = 12 (Ga24Zn12Hf12N48)", "r²SCAN+rVV10": 17.9, "r²SCAN": 15.5, "PBEsol": 18.3, "LDA": 20.1, "HSE06": 17.7}], "agreement": {"margin": 0.15, "all methods": {"on_each_member's_sign": {"agree": 6, "disagree": 0}, "on_each_pair's_order": {"agree": 15, "disagree": 0}}, "r²SCAN against r²SCAN+rVV10": {"on_each_member's_sign": {"agree": 6, "disagree": 0}, "on_each_pair's_order": {"agree": 15, "disagree": 0}, "mean_difference": -0.917, "mean_absolute_difference_as_percent_of_the_mean_size": 14.2, "mean_absolute_difference_in_changes_between_members_as_percent_of_their_mean_size": 14.1}, "PBEsol against r²SCAN+rVV10": {"on_each_member's_sign": {"agree": 6, "disagree": 0}, "on_each_pair's_order": {"agree": 15, "disagree": 0}, "mean_difference": -0.117, "mean_absolute_difference_as_percent_of_the_mean_size": 3.9, "mean_absolute_difference_in_changes_between_members_as_percent_of_their_mean_size": 4.1}, "LDA against r²SCAN+rVV10": {"on_each_member's_sign": {"agree": 6, "disagree": 0}, "on_each_pair's_order": {"agree": 15, "disagree": 0}, "mean_difference": 0.617, "mean_absolute_difference_as_percent_of_the_mean_size": 9.6, "mean_absolute_difference_in_changes_between_members_as_percent_of_their_mean_size": 13.5}, "HSE06 against r²SCAN+rVV10": {"on_each_member's_sign": {"agree": 6, "disagree": 0}, "on_each_pair's_order": {"agree": 15, "disagree": 0}, "mean_difference": -0.167, "mean_absolute_difference_as_percent_of_the_mean_size": 2.6, "mean_absolute_difference_in_changes_between_members_as_percent_of_their_mean_size": 3.6}}}, {"quantity": "the wurtzite phase's C33, in GPa", "methods_and_checks": ["DFT, for one domain at 0 K, from structures that the learned potential PET-MAD proposed. Each functional has its own relaxations. Against measurements, the stiffness of stress-free cells in r²SCAN+rVV10 had errors of −2 to +5% (5 values) in GaN."], "members": [{"member": "n = 0 (Ga48N48)", "r²SCAN+rVV10": 404.0, "r²SCAN": 399.0, "PBEsol": 382.0, "LDA": 409.0, "HSE06": 401.0}, {"member": "n = 2 (Ga44Zn2Hf2N48)", "r²SCAN+rVV10": 373.0, "r²SCAN": 369.0, "PBEsol": 353.0, "LDA": 378.0, "HSE06": 370.0}, {"member": "n = 4 (Ga40Zn4Hf4N48)", "r²SCAN+rVV10": 336.0, "r²SCAN": 333.0, "PBEsol": 318.0, "LDA": 340.0, "HSE06": 332.0}, {"member": "n = 6 (Ga36Zn6Hf6N48)", "r²SCAN+rVV10": 292.0, "r²SCAN": 292.0, "PBEsol": 277.0, "LDA": 294.0, "HSE06": 289.0}, {"member": "n = 8 (Ga32Zn8Hf8N48)", "r²SCAN+rVV10": 274.0, "r²SCAN": 274.0, "PBEsol": 259.0, "LDA": 274.0, "HSE06": 270.0}, {"member": "n = 12 (Ga24Zn12Hf12N48)", "r²SCAN+rVV10": 206.0, "r²SCAN": 208.0, "PBEsol": 192.0, "LDA": 202.0, "HSE06": 201.0}], "agreement": {"margin": 1.5, "all methods": {"on_each_member's_sign": {"agree": 6, "disagree": 0}, "on_each_pair's_order": {"agree": 15, "disagree": 0}}, "r²SCAN against r²SCAN+rVV10": {"on_each_member's_sign": {"agree": 6, "disagree": 0}, "on_each_pair's_order": {"agree": 15, "disagree": 0}, "mean_difference": -1.67, "mean_absolute_difference_as_percent_of_the_mean_size": 0.7, "mean_absolute_difference_in_changes_between_members_as_percent_of_their_mean_size": 3.8}, "PBEsol against r²SCAN+rVV10": {"on_each_member's_sign": {"agree": 6, "disagree": 0}, "on_each_pair's_order": {"agree": 15, "disagree": 0}, "mean_difference": -17.3, "mean_absolute_difference_as_percent_of_the_mean_size": 5.5, "mean_absolute_difference_in_changes_between_members_as_percent_of_their_mean_size": 4.4}, "LDA against r²SCAN+rVV10": {"on_each_member's_sign": {"agree": 6, "disagree": 0}, "on_each_pair's_order": {"agree": 15, "disagree": 0}, "mean_difference": 2.0, "mean_absolute_difference_as_percent_of_the_mean_size": 1.1, "mean_absolute_difference_in_changes_between_members_as_percent_of_their_mean_size": 4.7}, "HSE06 against r²SCAN+rVV10": {"on_each_member's_sign": {"agree": 6, "disagree": 0}, "on_each_pair's_order": {"agree": 15, "disagree": 0}, "mean_difference": -3.67, "mean_absolute_difference_as_percent_of_the_mean_size": 1.2, "mean_absolute_difference_in_changes_between_members_as_percent_of_their_mean_size": 1.1}}}]}